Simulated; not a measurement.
{"material": "amorphous Hf₀.₇Sr₀.₃O₁.₇ on SiGe", "family": "amorphous insulators on silicon, germanium and other cubic channels", "design": {"channel": "SiGe", "host": "Hf", "guest": "Sr", "share": 0.3, "nitrogen": 0}, "what": "one cell of amorphous Hf₀.₇Sr₀.₃O₁.₇", "formula": "Hf26Sr11O63", "method": "Quenched from the melt with the learned potential PET-MAD, which also gave the vibrations, and relaxed with its cell in r²SCAN (our DFT code). The gap with vibrations is from one snapshot, so its difference from the gap at rest is noisy. A gap is at Γ. It passes over one filled level for every 20 anions, and up to as many empty ones that are spread over fewer than ten atoms. The optical permittivity is from r²SCAN in VASP.", "check_against_measurements": {"summary": "This method failed its check, against internal photoemission from one group on 12 channels and photoemission from seven groups on silicon. Between channels, a change in the insulator's conduction edge over the channel's valence edge was 0.68 eV off (root mean square), where 0.5 was allowed and predicting no change gives 0.70. A change of insulator was 0.69 eV off for electrons, against 0.64, and 0.87 for holes, against 0.92. Without silica, both were about twice as far off as predicting no change. Against internal photoemission, the conduction edges of insulators other than silica lay 0.5 eV too low on silicon, on average, and 0.5 eV too high on germanium. Barriers for holes were 0.7 eV too high on average, and Al₂O₃'s and HfO₂'s on silicon 0.9 to 2.3 eV too high. Nine of the alloy channels weren't compared, SiGe among them. The channel's gap, which the barrier for electrons subtracts, is unchecked, as are the density, the permittivity and the bonds.", "properties": {}}, "caveats": ["By our own rule, a cell is partly crystallised if its cations' strongest Bragg peak is over half a perfect crystal's. Glassy ones have 0.15 to 0.4 of it, and some lie between.", "The hybrid's gaps of these glasses can miss those of real films by about 2 eV either way. Silica's is 9.9 eV against a measured 8.9 (Afanas'ev and Stesmans, 2000)."], "quench_ps": 13.8, "partly_crystallised": false, "density_g_cm3": 7.567, "optical_permittivity_zz": 3.774, "gap_ev": {"r2scan": 4.521, "hse06": 5.521, "dielectric_dependent_pbe0": 6.403, "dielectric_dependent_pbe0_with_vibrations": 6.036}, "cations": {"Hf": {"anions_around": 6.038, "median_bond_angstrom": 2.085}, "Sr": {"anions_around": 6.727, "median_bond_angstrom": 2.592}}, "largest_force_left_ev_angstrom": 0.018, "structure_from_learned_potential": {"lattice_angstrom": [[11.347, 0.0, 0.0], [0.0, 11.347, 0.0], [0.0, 0.0, 11.347]], "sites_fractional": [["O", 0.1993, 0.7139, 0.4717], ["Hf", 0.1223, 0.1274, 0.4243], ["Hf", 0.7286, 0.8257, 0.7023], ["Hf", 0.5559, 0.9293, 0.4278], ["O", 0.7338, 0.6042, 0.2997], ["O", 0.1903, 0.9625, 0.4378], ["O", 0.3489, 0.7655, 0.7008], ["Hf", 0.8549, 0.0373, 0.5037], ["Hf", 0.3276, 0.0203, 0.9758], ["Sr", 0.6544, 0.2694, 0.707], ["O", 0.2747, 0.7477, 0.2215], ["O", 0.3634, 0.1865, 0.0326], ["Hf", 0.0803, 0.8909, 0.0137], ["Hf", 0.8422, 0.013, 0.9006], ["O", 0.0769, 0.3895, 0.8638], ["O", 0.7387, 0.0809, 0.0339], ["O", 0.8369, 0.688, 0.6304], ["O", 0.0985, 0.81, 0.6437], ["Hf", 0.3552, 0.66, 0.3651], ["O", 0.2395, 0.8392, 0.9518], ["Hf", 0.8482, 0.4758, 0.2569], ["Hf", 0.0246, 0.4736, 0.0194], ["O", 0.7769, 0.3268, 0.197], ["O", 0.5852, 0.4982, 0.7042], ["O", 0.3793, 0.9843, 0.1505], ["Sr", 0.38, 0.7003, 0.0378], ["O", 0.3801, 0.8381, 0.4066], ["Sr", 0.5974, 0.9631, 0.1118], ["O", 0.2152, 0.9954, 0.6748], ["Hf", 0.9409, 0.273, 0.8409], ["O", 0.2215, 0.1097, 0.267], ["O", 0.7631, 0.606, 0.8458], ["Sr", 0.0299, 0.1602, 0.14], ["O", 0.8609, 0.386, 0.7236], ["O", 0.5754, 0.2016, 0.1546], ["O", 0.3507, 0.3235, 0.2816], ["O", 0.2262, 0.5453, 0.3153], ["Hf", 0.1089, 0.6719, 0.2061], ["O", 0.0242, 0.4862, 0.2113], ["O", 0.46, 0.2517, 0.6245], ["O", 0.7792, 0.8436, 0.8852], ["Sr", 0.6723, 0.221, 0.3574], ["Hf", 0.8279, 0.6994, 0.9944], ["O", 0.7154, 0.0085, 0.3904], ["O", 0.1078, 0.88, 0.2044], ["O", 0.5765, 0.8328, 0.2827], ["Hf", 0.0417, 0.9759, 0.7052], ["O", 0.0078, 0.8815, 0.8537], ["O", 0.7526, 0.7948, 0.1255], ["Hf", 0.6066, 0.5315, 0.885], ["O", 0.646, 0.8226, 0.5409], ["O", 0.6286, 0.9703, 0.7461], ["Sr", 0.2939, 0.3682, 0.914], ["O", 0.9285, 0.8683, 0.4774], ["O", 0.097, 0.3017, 0.367], ["O", 0.9896, 0.6799, 0.3379], ["O", 0.8547, 0.963, 0.6824], ["O", 0.8126, 0.4292, 0.4208], ["O", 0.6177, 0.6386, 0.0288], ["Hf", 0.6263, 0.6861, 0.1997], ["O", 0.9969, 0.1085, 0.8262], ["O", 0.0143, 0.1062, 0.5747], ["O", 0.9837, 0.6056, 0.8859], ["O", 0.4691, 0.8941, 0.9486], ["O", 0.9885, 0.7398, 0.0812], ["Hf", 0.7153, 0.2541, 0.043], ["Hf", 0.3577, 0.1148, 0.6399], ["Hf", 0.9018, 0.5578, 0.7384], ["Sr", 0.1703, 0.6756, 0.8023], ["O", 0.8532, 0.5396, 0.076], ["Hf", 0.4797, 0.8931, 0.7743], ["Sr", 0.6765, 0.5958, 0.5061], ["O", 0.779, 0.1919, 0.5441], ["Hf", 0.0137, 0.7155, 0.5115], ["O", 0.4452, 0.5905, 0.5076], ["Hf", 0.4044, 0.1713, 0.2083], ["O", 0.7823, 0.1878, 0.8555], ["O", 0.43, 0.5601, 0.8815], ["Hf", 0.2654, 0.8549, 0.5638], ["O", 0.0243, 0.5605, 0.6105], ["O", 0.1706, 0.5797, 0.0535], ["Hf", 0.2635, 0.9259, 0.2762], ["O", 0.9087, 0.3095, 0.0086], ["O", 0.9347, 0.9916, 0.0498], ["O", 0.9565, 0.0899, 0.3536], ["O", 0.4699, 0.6135, 0.2398], ["O", 0.1608, 0.0499, 0.0118], ["O", 0.2968, 0.501, 0.7001], ["Sr", 0.9498, 0.3339, 0.532], ["O", 0.3876, 0.0651, 0.8098], ["O", 0.2361, 0.1998, 0.5429], ["O", 0.4807, 0.0803, 0.3505], ["Hf", 0.1886, 0.3881, 0.2479], ["Sr", 0.3282, 0.3868, 0.5187], ["Hf", 0.4347, 0.6005, 0.6923], ["O", 0.1499, 0.3407, 0.0849], ["O", 0.4331, 0.9641, 0.5859], ["O", 0.5718, 0.737, 0.7576], ["O", 0.6267, 0.366, 0.936], ["Sr", 0.8947, 0.8809, 0.2627]]}, "structure_after_r2scan": {"lattice_angstrom": [[11.417, -0.014, 0.298], [-0.014, 11.3, 0.231], [0.298, 0.231, 11.259]], "sites_fractional": [["O", 0.1954, 0.7132, 0.4765], ["Hf", 0.1278, 0.1269, 0.4274], ["Hf", 0.7404, 0.811, 0.7286], ["Hf", 0.5611, 0.9143, 0.4318], ["O", 0.6769, 0.5239, 0.2773], ["O", 0.1919, 0.9604, 0.4401], ["O", 0.35, 0.7438, 0.6905], ["Hf", 0.8592, 0.0425, 0.5156], ["Hf", 0.3254, 0.0382, 0.9595], ["Sr", 0.6543, 0.2788, 0.7078], ["O", 0.2422, 0.7552, 0.2274], ["O", 0.3834, 0.1871, 0.0307], ["Hf", 0.0783, 0.9207, 0.0277], ["Hf", 0.8299, 0.0236, 0.9062], ["O", 0.0754, 0.3909, 0.8537], ["O", 0.7028, 0.0775, 0.032], ["O", 0.8438, 0.6898, 0.6272], ["O", 0.0934, 0.8121, 0.6481], ["Hf", 0.3414, 0.6632, 0.3684], ["O", 0.2306, 0.8551, 0.9688], ["Hf", 0.8398, 0.4564, 0.2511], ["Hf", 0.0303, 0.4673, 0.0149], ["O", 0.7982, 0.2947, 0.2115], ["O", 0.5936, 0.5035, 0.6981], ["O", 0.3823, 0.9782, 0.1351], ["Sr", 0.3647, 0.6941, 0.0366], ["O", 0.3817, 0.8358, 0.4019], ["Sr", 0.5911, 0.9074, 0.0445], ["O", 0.2244, 0.9851, 0.688], ["Hf", 0.9417, 0.276, 0.8409], ["O", 0.2368, 0.1169, 0.2702], ["O", 0.7728, 0.636, 0.8452], ["Sr", 0.0168, 0.168, 0.1558], ["O", 0.861, 0.3911, 0.7267], ["O", 0.5779, 0.2377, 0.1681], ["O", 0.3564, 0.3216, 0.269], ["O", 0.2254, 0.5376, 0.311], ["Hf", 0.0992, 0.653, 0.2102], ["O", 0.0227, 0.4779, 0.2104], ["O", 0.491, 0.2293, 0.5691], ["O", 0.7685, 0.8521, 0.9081], ["Sr", 0.6512, 0.2103, 0.3785], ["Hf", 0.8603, 0.7124, 0.9945], ["O", 0.7161, 0.0045, 0.4162], ["O", 0.0979, 0.9366, 0.2059], ["O", 0.6209, 0.7825, 0.3328], ["Hf", 0.0451, 0.9752, 0.7166], ["O", 0.0032, 0.8712, 0.8722], ["O", 0.7587, 0.7692, 0.1329], ["Hf", 0.6054, 0.554, 0.8839], ["O", 0.624, 0.8188, 0.5801], ["O", 0.6366, 0.9619, 0.7582], ["Sr", 0.2959, 0.3438, 0.8912], ["O", 0.9254, 0.8727, 0.4798], ["O", 0.1025, 0.2986, 0.3635], ["O", 0.9836, 0.6866, 0.3421], ["O", 0.8613, 0.9542, 0.6956], ["O", 0.8343, 0.4624, 0.4231], ["O", 0.585, 0.6562, 0.0261], ["Hf", 0.622, 0.6643, 0.1998], ["O", 0.9887, 0.1077, 0.8294], ["O", 0.0218, 0.1019, 0.5839], ["O", 0.9897, 0.6061, 0.8861], ["O", 0.4409, 0.9092, 0.9006], ["O", 0.0014, 0.7536, 0.0935], ["Hf", 0.7128, 0.2572, 0.0501], ["Hf", 0.3626, 0.1218, 0.6332], ["Hf", 0.9093, 0.5581, 0.7397], ["Sr", 0.1665, 0.7112, 0.8321], ["O", 0.8598, 0.5472, 0.0788], ["Hf", 0.4937, 0.8704, 0.7376], ["Sr", 0.68, 0.6109, 0.4941], ["O", 0.787, 0.2003, 0.5501], ["Hf", 0.0104, 0.7213, 0.5142], ["O", 0.4398, 0.5833, 0.4962], ["Hf", 0.4174, 0.166, 0.2021], ["O", 0.7791, 0.1978, 0.8621], ["O", 0.4246, 0.5497, 0.8751], ["Hf", 0.2643, 0.8524, 0.5648], ["O", 0.0259, 0.5577, 0.6064], ["O", 0.1683, 0.5809, 0.0467], ["Hf", 0.2588, 0.9322, 0.2686], ["O", 0.9079, 0.3141, 0.0085], ["O", 0.9175, 0.0082, 0.0549], ["O", 0.9615, 0.0964, 0.3664], ["O", 0.4496, 0.651, 0.2262], ["O", 0.1591, 0.0783, 0.9957], ["O", 0.3248, 0.443, 0.6873], ["Sr", 0.9581, 0.3479, 0.5283], ["O", 0.3584, 0.1454, 0.8044], ["O", 0.2424, 0.1999, 0.5395], ["O", 0.4924, 0.0575, 0.335], ["Hf", 0.197, 0.3825, 0.2379], ["Sr", 0.354, 0.3765, 0.4856], ["Hf", 0.4293, 0.5729, 0.6875], ["O", 0.1507, 0.3383, 0.0783], ["O", 0.4319, 0.9612, 0.5839], ["O", 0.5762, 0.7234, 0.7843], ["O", 0.6459, 0.3905, 0.9466], ["Sr", 0.8799, 0.883, 0.2707]]}, "run_times": ["r²SCAN and HSE06 on the channel's crystal in our DFT code (8 atoms): 40 s on 16 vCPUs (AMD EPYC).", "melt, quench and vibrations of the glass with PET-MAD, 6 runs (100 atoms): 2,120 to 2,501 s each on 4 vCPUs (AMD EPYC).", "r²SCAN relaxation of the glass in our DFT code, 6 runs (100 atoms): 233 to 700 s each on 16 vCPUs (AMD EPYC, Intel Xeon).", "levels of the glass in our DFT code, once with HSE06 and twice with dielectric-dependent PBE0, 6 runs (100 atoms): 541 to 2,048 s each on 16 vCPUs (AMD EPYC, Intel Xeon).", "melt and quench of the insulator on the channel with PET-MAD, 10 runs (220 atoms): 508 to 1,295 s each on 16 vCPUs (AMD EPYC, Intel Xeon).", "r²SCAN relaxation of the stack in our DFT code, 10 runs (220 atoms): 274 to 540 s each on 16 vCPUs (AMD EPYC, Intel Xeon)."]}